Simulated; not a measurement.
{"formula": "NiVSe4", "space_group": "Cm", "property": "orbital make-up of the electronic states", "method": {"name": "r²SCAN+rVV10, with Löwdin's projections of the states", "program": "our DFT code", "known_error": "In our tests on 61 crystals, our DFT code and VASP agreed within 0.05 eV on a centre and 1 point on a share nine times in ten, but another choice of orbitals often changes a share by 10 to 60% of itself, and typically moves a centre by 0.1 eV, or by 0.3 for an early metal's d and 0.7 for a metal's p."}, "notes": ["Our DFT code projects the states on free atoms' orbitals, made orthogonal by Löwdin's method, and our own script averages over energy, so counts and shares are approximate.", "A shell's centre is the mean energy of the middle 80% of its filled states, over all its element's atoms, and its marks are the means around their 10% and 90% points. Its count includes its share of the bonds, so a formally empty shell has one too.", "Energies are from the Fermi level, and states are counted down to −12 eV, or −17 for V 3d and Se 4p. A shell may have gaps between its marks, so its centre is a mean and needn't be a level. Weight in a distant band can pull a mark far out, and the centre too.", "Densities of states are of both spins, and are converged to about 5%, except beside narrow peaks and in dips. Those at the Fermi level are averaged over about 0.1 eV, so beside a steep edge they take in its tail.", "The rest of the states lies in shells that aren't named, such as most elements' outer s, or in no orbital, as between the atoms. Most metals' empty p shells aren't projected on, so their neighbours' counts and shares take in part of that weight.", "These states are calculated without spin–orbit coupling, which would split Se 4p.", "The remaining notes are on the crystal's structure and ground state.", "Without a U, r²SCAN+rVV10 can turn an insulating sulfide or selenide with moments into a metal, as r²SCAN did GaV₄S₈ in our tests, though most such metals had no gap in HSE06 either.", "r²SCAN+rVV10 can give a metal moments that are too large, or that the real one lacks, and can choose the wrong order."], "caution": "The crystal's structure or ground state is in some doubt; see the notes after the results.", "structure": {"cell": {"a": 12.825, "b": 3.441, "c": 6.088, "beta": 117.91}, "sites": [["Ni", "2a", 0, 0, 0], ["V", "2a", 0.4947, 0, 0.5156], ["Se", "2a", 0.1163, 0, 0.4455], ["Se", "2a", 0.3822, 0, 0.0459], ["Se", "2a", 0.6232, 0, 0.9681], ["Se", "2a", 0.8665, 0, 0.5528]], "relaxed_in": "r²SCAN+rVV10", "starting_structure": "a calculated one from the Alexandria database"}, "values": {"filled_shells": {"Ni 3d": {"electrons_per_atom": 8.6, "centre_eV": -2.82, "lower_mark_eV": -4.3, "upper_mark_eV": -1.5}, "V 3d": {"electrons_per_atom": 3.7, "centre_eV": -2.16, "lower_mark_eV": -5.7, "upper_mark_eV": -0.4}, "Se 4p": {"electrons_per_atom": 4.4, "centre_eV": -3.22, "lower_mark_eV": -5.4, "upper_mark_eV": -1.0}}, "states_at_the_fermi_level_per_eV_per_atom": 0.39, "mean_states_per_eV_per_atom_in_ranges_from_the_fermi_level": {"−1.5 to 0 eV": 0.61, "−0.3 to 0 eV": 0.39, "0 to 0.3 eV": 0.37, "0 to 1.5 eV": 0.68}, "shares_at_the_fermi_level_percent": {"Se 4p": 53, "V 3d": 34, "Ni 3d": 9, "the rest": 3}, "states_at_the_fermi_level_per_eV_per_atom_of_its_element": {"Ni 3d": 0.22, "V 3d": 0.79, "Se 4p": 0.31}}, "ground_state": {"method": "r²SCAN+rVV10", "program": "our DFT code", "energy_above_hull_meV_per_atom": 62, "magnetic_order": "ferromagnetic", "kind_of_order_is_decided_in_this_method": false}, "notes_on_the_results": {"notes": ["Within 1.5 eV of the Fermi level the density of states, per eV and atom and averaged over about 0.1 eV, is highest (0.98) at +0.65 eV. It stays above half of that from +0.33 to +1.38 eV. Within 1.5 eV of the Fermi level it is lowest (0.30) at the upper end of that range.", "The remaining notes are on the crystal's structure and ground state.", "The crystal's relaxation moved far from the starting structure.", "The magnetic order is undecided, since the lowest states are too close to rank with confidence."]}, "run_times": {"this_property": ["Our DFT code, r²SCAN+rVV10 single point with density of states (6 atoms, 847 k-points, 4,800-point k-mesh for the density of states, spin-polarised): 2.5 min on 16 vCPUs (AMD EPYC)."]}}